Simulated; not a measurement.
{"formula": "BaZr4(PO4)6", "space_group": "R-3", "property": "point defect", "of": {"defect": "Al on Zr's site", "site": ["Zr", "6c", 0, 0, 0.1509]}, "method": {"name": "r²SCAN supercell at one k-point, searched from several starting structures in PBEsol, corrected for its size, and set against HSE06's band edges", "program": "VASP 6.6.1, with our DFT code for the band edges and the permittivity, and pydefect 0.10.1 for the correction", "known_error": "Twenty-four acceptors' levels were 0.26 eV from measured ones on average, and mostly too deep, and localised holes were up to 0.8 eV too deep; formation energies were 0.5 eV off for Schottky and Frenkel pairs, nearly all in halides, and a like calculation of neutral oxygen vacancies was 0.8 eV off."}, "notes": ["The remaining notes are on the crystal's structure and ground state.", "The gap in r²SCAN is typically 20 to 30% too narrow, by our tests."], "caution": "Some of these results are doubtful; see the notes after them.", "structure": {"cell": {"a": 8.673, "c": 24.121}, "sites": [["Ba", "3a", 0, 0, 0], ["Zr", "6c", 0, 0, 0.1509], ["Zr", "6c", 0, 0, 0.3522], ["P", "18f", 0.0049, 0.2885, 0.7483], ["O", "18f", -0.0201, 0.1818, 0.8013], ["O", "18f", -0.0047, 0.8129, 0.9073], ["O", "18f", 0.0733, 0.223, 0.7002], ["O", "18f", 0.0573, 0.2194, 0.3989]], "relaxed_in": "r²SCAN", "starting_structure": "a measured one from the Crystallography Open Database"}, "values": {"host_band_gap_eV": 6.43, "stable_charges": [0, -1], "further_charges_may_be_stable": true, "transition_levels": [{"charges": "0/-1", "above_valence_band_eV": 1.72, "below_conduction_band_eV": 4.71, "kind": "hole localised at the defect"}], "formation_energy_with_fermi_level_at_valence_band_top_eV": {"0": 1.76, "-1": 3.48}, "formation_energy_with_fermi_level_in_mid_gap_eV": 0.26, "growth_for_these_energies": {"favours_the_defect": "most", "chemical_potentials_from_elements_at_0_K_eV": {"Al": -7.05, "Zr": -9.6}, "in_equilibrium_with": ["O₂ gas at 1000 K and 1 bar", "solid AlPO₄ from the Materials Project", "solid BaAl₂(P₂O₇)₂ (structure by analogy)"]}, "unpaired_electrons": {"0": 1, "-1": 0}, "capture_of_a_carrier": {"charge_before": 0, "captures": "electron", "zero_phonon_line_eV": 4.71, "relaxation_energy_eV": 1.53, "mean_phonon_energy_meV": 86, "huang_rhys_factor": null, "classical_barrier_to_nonradiative_capture_eV": 1.66, "emission_peak_if_radiative_eV": 3.18, "emission_width_at_300_K_eV": 0.88}}, "ground_state": {"method": "r²SCAN", "program": "our DFT code", "energy_above_hull_meV_per_atom": 0, "magnetic_order": "none"}, "notes_on_the_results": {"notes": ["Charges from +3 to −1 were calculated, in a supercell of 105 atoms whose images lie 9.5 Å apart. There, at one mean-value k-point, away from Γ, VASP relaxed 17 defect structures with PBEsol, and then, with r²SCAN, the best at each charge that the defect held. A relaxation stops, often at its first step in the second functional, once it is predicted to gain under 4 meV more in the first or 8 meV in the second, and that gain is counted. One that runs out of steps may have up to 50 meV left. The size correction (after Kumagai and Oba) uses a static permittivity of 9.3 to 12.1 by axis. Of two sites it is on the one that is lowest at a charge of −1, by 0.35 eV in PBEsol. Its other charges were started only there, and on another site its levels may differ.", "Aligned by the mean electrostatic potential, HSE06's valence-band top lies 0.82 eV below r²SCAN's, and its conduction-band bottom 0.37 eV above r²SCAN's, whose gap is 5.24 eV with the supercell's settings. Unless it is said below, a deep level stays put while those edges move, so its depth changes by that edge's shift.", "At the level (0/−1) the hole is localised on a single O (one with 1 Al, 1 Ba and 1 P neighbours). Its energy is taken from the orbital that it empties, in the distorted cell with that orbital filled, since r²SCAN would spread it out, and moves with the valence-band top from r²SCAN to HSE06. It isn't known whether the defect can turn positive, since no starting structure put a second hole into the first one's distortion.", "At a charge of −1, it has 6 O at 1.87 to 2.00 Å, where Zr had 6 O at 2.03 to 2.13 Å. At a charge of 0 the defect has the localised hole. 74% of its orbital is on one O, with 17% in all on two more O nearby. The first O's bond to P, of 1.52 Å, lengthens by 0.08 Å, its bond to Al, of 2.00 Å, lengthens by 0.25 Å, and its bond to Ba, of 2.78 Å, lengthens by 0.25 Å.", "At a charge of 0 the defect can capture an electron from the conduction-band bottom, which frees 4.71 eV. The atoms then move, by 4.9 amu^½ Å in mass-weighted distance, and give 1.53 eV to phonons, so the emission peaks at 3.18 eV. Of that relaxation, 0.37 eV is the correction for the cell's size, mostly for the ions' polarisation beyond it. The motion and its forces are only those within the cell. By the forces that set off that motion, the phonons' mean energy is 86 meV, and so the Huang–Rhys factor is 18. That makes the band 0.85 eV wide at half its height in the cold, and 0.88 eV at 300 K. The two states' parabolas cross 1.7 eV up, which is the classical barrier to capture without light. Any error in HSE06's gap passes into these energies. Stiff modes rule the phonons' mean energy, and far softer ones the atoms' motion, so that Huang–Rhys factor can't be trusted. The electron is taken from its band's edge, though by this method it first traps itself in this crystal, by 0.93 eV, which would lower the zero-phonon line by as much. In our tests in GaN, this method's emission peaks were 0.15 to 0.9 eV too low.", "These further numbers aren't settled. A state at a charge of +1 isn't counted, since this method can't put a further, loosely held hole on the same footing as the trapped first one. If it is counted, then by r²SCAN's own states, at +3, +2, +1, 0 and −1, without the trapped one, (+1/0) lies 0.01 eV above the valence-band top. A carrier in a wide orbital is counted from its band edge there, and moves with it from r²SCAN to HSE06. The energy of so spread a hole depends on the cell. At its one k-point, the perfect crystal's highest filled level lies 0.01 eV below the valence-band top.", "By this method a hole also traps itself in the perfect crystal, by 1.08 eV, so no more than the rest of its depth binds it to the defect.", "O₂ is taken as no richer than at 1000 K and 1 bar, and all else is at 0 K. With the Fermi level less than 2.95 eV below the conduction-band bottom its energy is below zero, so it would form until it had pushed the Fermi level back.", "Only the nearest neighbours are listed, so longer bonds may be left out. HSE06 often makes so wide a gap too narrow, by a few tenths of an eV or, in the widest, by over 2 eV, so levels may lie further from one edge or both than is given, and one just inside the true gap may be missed. The edges' error also passes into the formation energies of charged states, and of those with a shallow or localised carrier."]}, "run_times": {"this_property": ["Our DFT code, r²SCAN single point (35 atoms, 25 k-points): 15 s on 4 vCPUs (AMD EPYC).", "Our DFT code, HSE06 single point with band energies (35 atoms, 16 k-points, bands at 2 k-points): 2.0 min on 16 vCPUs (AMD EPYC).", "Our DFT code, r²SCAN single point with band energies (35 atoms, 50 k-points, bands at 4 k-points): 12 s on 16 vCPUs (AMD EPYC).", "Our DFT code, r²SCAN DFPT Γ-point phonons, permittivity and Born charges with their ground state (35 atoms, 25 k-points, further k-points of its own for the field's response): 83 s on 16 vCPUs (AMD EPYC).", "pydefect, finite-size charge corrections, 28 runs: 2 to 5 s each on 4 vCPUs, summing to 85 s.", "Its runs, timed or not, include those on the perfect crystal, and any on an element, but not those behind its hull of competing phases."]}}